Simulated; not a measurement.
{"formula": "NbAl3", "space_group": "I4/mmm", "property": "relaxed structure and ground state", "method": {"name": "vdW-DF2", "program": "VASP 6.6.1", "in_general": "The crystal is relaxed with density functional theory in VASP, a plane-wave PAW code, using vdW-DF2, a nonlocal van der Waals functional, with spin. DFT starts from a learned potential's guess (PET-MAD or PET-OMat) where that lies near the starting structure, and from the starting structure too where the guess goes far. A few collinear magnetic orders are tried wherever a moment survives, and the relaxation keeps the starting symmetry unless such an order lowers it. All this is at 0 K, for perfectly ordered crystals, without zero-point energy, spin–orbit coupling or a Hubbard U. VASP gives the energies, forces and stresses, and our own optimiser moves the atoms and the cell, with the stress corrected for the finite cutoff."}, "structure": {"cell": {"a": 3.889, "c": 8.753}, "sites": [["Nb", "2a", 0, 0, 0], ["Al", "2b", 0, 0, 0.5], ["Al", "4d", 0, 0.5, 0.25]], "relaxed_in": "vdW-DF2", "starting_structure": "a calculated one from the Materials Project", "before_relaxation": {"space_group": "I4/mmm", "cell": {"a": 3.834, "c": 8.585}, "sites": [["Nb", "2a", 0, 0, 0], ["Al", "2b", 0, 0, 0.5], ["Al", "4d", 0, 0.5, 0.25]]}}, "values": {"volume_Å3_per_atom": 16.55, "density_g_per_cm3": 4.36, "formation_energy_eV_per_atom": -0.419, "band_gap_eV": 0.0, "magnetic_order": "none"}, "notes_on_the_results": {"notes": ["Relaxed NbAl₃: space group I4/mmm, 4 atoms in the primitive cell, 16.55 Å³ per atom, 4.36 g/cm³", "Neighbours: Nb has 12 Al (4 at 2.75 and 8 at 2.93 Å) [cuboctahedron]. Al1 has 4 Nb at 2.75 Å and 8 Al at 2.93 Å [cuboctahedron]. Al2 has 8 Al (4 at 2.75 and 4 at 2.93 Å) and 4 Nb at 2.93 Å [cuboctahedron]. The shortest Nb–Nb distance is 3.89 Å.", "Formation energy: −0.419 eV per atom, from bcc Nb (space group Im-3m) and fcc Al (space group Fm-3m).", "Magnetism: no moments survive from a start with parallel spins.", "Band gap (vdW-DF2): none, as the valence and conduction bands overlap, by at least 0.27 eV. The density of states at the Fermi level, averaged over about 0.1 eV, is 0.16 per eV per atom."]}, "run_times": {"this_calculation": ["VASP, vdW-DF2 single point (4 atoms, 75 k-points, spin-polarised, light settings): 41 s on 16 vCPUs (AMD EPYC).", "The learned potential PET-OMat, finite-difference Hessian to precondition DFT's relaxation, 3 runs (4 atoms): 9 to 10 s each on 4 vCPUs (AMD EPYC), summing to 28 s.", "VASP, vdW-DF2 relaxation, 3 runs (4 atoms): from 48 s (288 k-points, 3 steps) to 67 s (1,600 k-points, 3 steps) on 16 vCPUs, summing to 2.8 min.", "VASP, vdW-DF2 single point with band energies (4 atoms, 600 k-points, bands at 738 k-points): 1.8 min on 16 vCPUs (AMD EPYC).", "Together these used 87 vCPU-minutes."]}}